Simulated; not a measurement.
{"formula": "Fe3CoPt6", "space_group": "P2_1/m", "property": "magnetic ground state among collinear orders", "method": {"name": "r²SCAN", "program": "dft", "known_error": "On metals of V to Ni other than oxides and halides in our tests, it told rightly whether a magnet has a net moment or is an antiferromagnet in 82 of 96, made strong magnets' net moments 14% too large on average, and gave moments to 13 of 22 that have no magnetic order. Its competing phases and elements may have used any of our builds. Put on one zero, their energies agreed within 0.13 meV per atom in nine of ten, but about one magnetic run in fifty ended in another state."}, "notes": ["The moments are spins alone, and a site's is that within a sphere whose radius is about 0.4 of its atom's shortest bond.", "A label such as Fe1 counts that element's sites, in the structure's order.", "The values with spin–orbit coupling rest on a further run, with no atom moved and the spins started along c. All the others leave it out.", "Moments that are too large can reverse the polarisation's sign, as they do in iron.", "r²SCAN puts the magnetic metals Cr, Fe and Co too low in energy beside many of their compounds, so one that has been made can seem unstable, most of all where that element is among its competing phases.", "In our tests r²SCAN made most magnetic metals' net moments too large, a few by over half. A weak moment can be several times too large, and even a large one may not be real."], "caution": "Some of these results are doubtful; see the notes after them.", "values": {"magnetic_order": "ferromagnetic", "kind_of_order_is_decided_in_this_method": true, "net_moment_μB_per_formula_unit": 14.38, "magnetisation_T": 1.18, "site_moments_μB": {"Fe1": 3.34, "Fe2": 3.46, "Fe3": 3.37, "Co": 2.22, "Pt1": 0.45, "Pt2": 0.45, "Pt3": 0.45, "Pt4": 0.38, "Pt5": 0.43, "Pt6": 0.43}, "spin_polarisation_at_fermi_level_percent": -45, "with_spin_orbit": {"sizes_of_spin_moments_μB": {"Fe": {"from": 3.34, "to": 3.45}, "Co": 2.22, "Pt": 0.42}, "net_spin_moment_μB_per_formula_unit": 14.35}, "without_it_on_the_same_k_points": {"sizes_of_spin_moments_μB": {"Fe": {"from": 3.35, "to": 3.47}, "Co": 2.23, "Pt": 0.44}, "net_spin_moment_μB_per_formula_unit": 14.5}, "list_of_orders": [{"order": "parallel spins", "energy_meV_per_magnetic_atom": 0}, {"order": "spins opposed in none of the Co–Fe1 pairs at 2.66 Å, none of the Fe1–Fe2 pairs at 2.83 Å, all of the Fe3–Fe3 pairs at 3.74 Å and none of the Fe1–Fe2 pairs at 3.78 Å", "energy_meV_per_magnetic_atom": 34}, {"order": "spins opposed in none of the Co–Fe1 pairs at 2.66 Å, all of the Fe1–Fe2 pairs at 2.83 Å, none of the Fe3–Fe3 pairs at 3.74 Å and none of the Fe1–Fe2 pairs at 3.78 Å", "energy_meV_per_magnetic_atom": 56}, {"order": "spins opposed in all of the Co–Fe1 pairs at 2.66 Å, all of the Fe1–Fe2 pairs at 2.83 Å, none of the Fe3–Fe3 pairs at 3.74 Å and all of the Fe1–Fe2 pairs at 3.78 Å", "energy_meV_per_magnetic_atom": 86}, {"order": "Co opposed to Fe (spins opposed in all of the Co–Fe1 pairs at 2.66 Å, none of the Fe1–Fe2 pairs at 2.83 Å, none of the Fe3–Fe3 pairs at 3.74 Å and none of the Fe1–Fe2 pairs at 3.78 Å)", "energy_meV_per_magnetic_atom": 128}]}, "structure": {"cell": {"a": 7.238, "b": 4.391, "c": 9.461, "beta": 109.74}, "sites": [["Fe", "2e", 0.094, 0.25, 0.2384], ["Fe", "2e", 0.2945, 0.25, 0.0289], ["Fe", "2e", 0.6954, 0.25, 0.6271], ["Co", "2e", 0.9037, 0.25, 0.435], ["Pt", "2e", 0.0829, 0.25, 0.7228], ["Pt", "2e", 0.2875, 0.25, 0.5271], ["Pt", "2e", 0.4905, 0.25, 0.3297], ["Pt", "2e", 0.4985, 0.25, 0.8344], ["Pt", "2e", 0.7057, 0.25, 0.1391], ["Pt", "2e", 0.8961, 0.25, 0.9293]], "relaxed_in": "r²SCAN", "starting_structure": "a calculated one from the Alexandria database"}, "ground_state": {"method": "r²SCAN", "program": "dft", "energy_above_hull_meV_per_atom": 47}, "notes_on_the_results": {"notes": ["By their coarse meshes of k-points, the list's energies can be several meV off.", "The polarisation is averaged over about 0.1 eV, and is negative since it favours the minority spin.", "This is the lowest state found from 43 collinear starts. The list's distances and energies, per Fe or Co atom, are from rougher runs with fewer k-points, on the structure relaxed from parallel spins. With the two compared states relaxed and with the full k-points, the best other state lies 32 meV per Fe or Co atom higher. The list leaves out further states, from +59 up."]}}